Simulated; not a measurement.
{"material": "amorphous Sb₃₇Te₅₅Se₈", "nominal_atomic_percent": {"Sb": 37.0, "Se": 8.0, "Te": 55.0}, "how_its_cells_were_made": "A learned potential (a NEP) cooled 6 melts of about 100 atoms (starting temperature 1200 K) at 0.7 to 6.3 K/ps, under 0.3 GPa, and another, PET-MAD, annealed them. VASP, in r²SCAN+rVV10 without spin, then relaxed each glass's atoms and volume at 0 K. The melts were cooled under a load, which was chosen to bring six trial glasses near their measured densities. So fast a quench leaves more disorder than a real glass has, and the composition may really crystallise or unmix.", "remarks": ["Some of these results are doubtful; see the notes after them."], "cell": "Number 4 of 5. One cell's values scatter about the glass's.", "atoms_in_the_cell": {"Sb": 36, "Se": 8, "Te": 54}, "structure": {"method": "A learned potential's quench, last relaxed in r²SCAN+rVV10 by our DFT code.", "cubic_cell_side_angstrom": 15.026, "positions_angstrom": {"Sb": [[10.25, 10.7, 14.55], [11.16, 7.72, 2.39], [13.36, 14.42, 6.84], [0.74, 6.07, 1.03], [11.5, 13.95, 3.24], [6.27, 4.71, 2.43], [12.94, 14.34, 14.31], [1.09, 5.36, 6.08], [3.39, 10.31, 2.08], [13.21, 3.27, 14.42], [2.57, 0.04, 5.93], [7.86, 2.71, 10.46], [5.29, 10.58, 8.22], [12.27, 6.34, 7.8], [12.95, 2.74, 9.62], [8.97, 10.24, 9.07], [13.97, 2.28, 3.21], [5.92, 12.27, 14.49], [7.27, 8.39, 1.49], [8.39, 12.73, 6.07], [0.01, 14.49, 10.57], [4.18, 5.35, 13.5], [8.69, 1.49, 0.11], [5.03, 14.22, 3.01], [7.15, 1.54, 5.6], [3.99, 3.61, 7.62], [6.29, 6.09, 10.35], [13.49, 6.87, 11.88], [2.02, 13.28, 14.94], [2.87, 7.98, 9.92], [9.1, 6.79, 13.23], [14.74, 10.39, 9.84], [2.75, 1.91, 11.98], [8.22, 5.75, 5.99], [12.23, 3.04, 5.48], [0.43, 10.9, 5.63]], "Se": [[6.81, 10.84, 10.35], [6.57, 3.46, 7.85], [9.83, 12.59, 8.21], [9.53, 9.85, 2.13], [13.55, 5.76, 5.54], [6.65, 4.73, 13.02], [2.08, 12.45, 2.6], [15.02, 1.78, 11.75]], "Te": [[11.18, 4.45, 12.74], [2.88, 10.83, 10.07], [14.38, 12.58, 12.6], [9.1, 7.17, 10.42], [6.01, 1.62, 12.36], [3.26, 9.69, 5.32], [14.5, 5.55, 9.51], [3.05, 1.09, 8.49], [2.84, 14.1, 12.05], [7.47, 10.08, 6.23], [7.76, 0.05, 3.07], [11.24, 1.81, 1.31], [8.76, 3.62, 4.25], [8.79, 13.69, 14.84], [4.56, 2.02, 4.54], [12.71, 11.56, 6.76], [5.89, 13.92, 11.62], [10.66, 3.95, 8.26], [6.32, 14.13, 7.7], [13.71, 8.9, 3.19], [1.41, 3.57, 3.87], [8.68, 0.34, 9.19], [3.04, 2.8, 14.68], [8.67, 5.89, 1.37], [11.06, 11.41, 4.57], [5.9, 6.53, 4.53], [0.96, 13.0, 7.54], [14.45, 2.36, 7.17], [10.7, 11.16, 11.36], [11.55, 8.19, 14.17], [4.56, 14.76, 0.14], [0.22, 0.6, 0.36], [7.54, 9.28, 13.84], [0.6, 8.76, 12.02], [14.24, 14.34, 3.9], [10.38, 7.52, 5.24], [2.12, 7.34, 4.27], [12.7, 12.03, 0.89], [0.16, 8.71, 7.55], [0.02, 8.82, 0.78], [3.46, 4.73, 10.17], [4.89, 7.99, 11.94], [5.15, 7.69, 8.03], [0.45, 5.16, 13.36], [4.47, 6.59, 1.04], [3.48, 10.67, 14.15], [8.83, 13.98, 11.85], [9.99, 1.74, 12.45], [12.13, 9.08, 10.12], [13.13, 5.02, 1.63], [10.76, 0.45, 5.7], [12.27, 14.89, 9.69], [6.04, 11.48, 2.37], [4.46, 12.96, 5.77]]}}, "density": {"method": "The volume that VASP's r²SCAN+rVV10 gave after the learned potential's quench.", "known_error": "It was about 4% under the measured density in 32 chalcogenide glasses and films.", "g_per_cm3": 5.83}, "thermal_conductivity": {"method": "Calculated by the harmonic theory of Allen and Feldman, in r²SCAN+rVV10 without spin, by our plane-wave PAW DFT code. That relaxed the cell's atoms again at its volume, to 0.003 eV/Å, and found its force constants by perturbation theory, at 300 eV and Γ. They were interpolated to 4×4×4 wavevectors, with the long-ranged forces of the Born charges. A mode's diffusivity sums its couplings to the others by the heat flux, and we gave that sum's delta function a Gaussian's standard deviation of 0.29 meV, which is four spacings of the lower half of the modes. The modes have Bose–Einstein statistics, and the structure is frozen at every temperature. Anharmonicity, the long free paths of sound waves, any electrons' heat and a film's interfaces are left out.", "known_error": "It usually reads low, and it failed its check on changes. For about 35 chalcogenide glasses and films at room temperature, it gave a median of about 0.75 of the measured value, and 0.6 to 1.15 for eight in ten. Most bulk selenides read about 0.7, as did Ge₂Sb₂Te₅, the best-measured film, while one laboratory's films and two Te-rich glasses mostly read high. It followed the changes among bulk Ge–Ga–Se glasses, but among like tellurides it did worse than assuming none. Other temperatures are unchecked, and many such glasses soften or crystallise below 600 K.", "cautions": ["Some of these results are doubtful; see the notes after them."], "at_300_k_w_per_m_k": 0.186, "along_x_y_and_z_at_300_k_w_per_m_k": [0.199, 0.187, 0.173], "by_temperature_w_per_m_k": {"100 K": 0.173, "150 K": 0.181, "200 K": 0.184, "250 K": 0.185, "300 K": 0.186, "400 K": 0.187, "500 K": 0.188, "600 K": 0.188}, "notes_on_the_results": {"cautions": ["In this cell, some interpolated modes away from Γ are imaginary, and are left out.", "In this cell, halving or doubling the Gaussian changes the value at 300 K by 12%.", "In this cell, halving or doubling the Gaussian changes the value at 100 K by 14%."]}}, "dielectric_response": {"method": "Perturbation theory in r²SCAN+rVV10 by our DFT code, on one shifted k-point, with the ions' part from the harmonic modes at Γ. One soft mode can dominate that part in a cell.", "known_error": "These weren't checked against measurements, and defect levels in a quenched cell's gap can inflate them. In 99 chalcogenide cells the electronic constant was a median 6% above that of a method in VASP, and the static one 9%. In this cell, the program warned that the k-points may be too few for this response.", "electronic_dielectric_constant": 19.5, "static_dielectric_constant": 63.5, "mean_born_charges_e": {"Sb": 3.67, "Se": -2.78, "Te": -2.04}}, "notes_on_the_results": {"remarks": ["3 of the 6 melts showed Bragg peaks at first, and ended amorphous only when cooled again, faster.", "1 of the 6 melts ended with crystallites or stacked layers, and is left out."]}, "run_times": ["r²SCAN+rVV10 relaxation, perturbation theory with a field and Allen–Feldman sums in our DFT code (98 atoms): 3,176 s on 16 vCPUs (AMD EPYC)."]}